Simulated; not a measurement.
{"formula": "HfGeO4", "space_group": "I4_1/a", "property": "the elastic constants, and the bulk, shear and Young's moduli", "method": {"name": "small strains, starting from the crystal as relaxed in SCAN", "program": "VASP 6.6.1", "run_in": "SCAN", "as_run": ["VASP strained the relaxed crystal, in SCAN."], "in_general": "The cell is strained slightly along each independent direction, its atoms are relaxed, and the elastic constants are read from the stresses, in the ground state's own method and magnetic order. The moduli are Hill's means for a dense polycrystal at 0 K. They say how a perfect crystal gives at first, and nothing of when it yields or breaks. Our DFT code, VASP or ABINIT gives the forces and stresses, and our own scripts fit the constants to them. Outside our DFT code they also relax the atoms, and they correct VASP's stress for its cutoff."}, "notes": ["VASP strained the relaxed crystal, in SCAN."], "structure": {"origin_choice": 2, "cell": {"a": 4.846, "c": 10.481}, "sites": [["Hf", "4a", 0, 0.25, 0.125], ["Ge", "4b", 0, 0.25, 0.625], ["O", "16f", 0.1733, 0.019, 0.2929]], "relaxed_in": "SCAN", "starting_structure": "a measured one from the Crystallography Open Database"}, "values": {"bulk_modulus_in_GPa": 245, "shear_modulus_in_GPa": 106, "Young's_modulus_in_GPa": 277}, "notes_on_the_results": {"notes": ["Elastic constants in GPa (atoms relaxed under strains of about 1%, x along a and y in the plane of a and b): C₁₁ = 456, C₁₂ = 189, C₁₃ = 149, C₃₃ = 352, C₄₄ = 85.0, C₆₆ = 114, C₁₆ = 23.7.", "A polycrystal, by Hill's mean: bulk modulus 245 GPa, shear modulus 106 GPa, Young's modulus 277 GPa, Poisson's ratio 0.31."]}, "run_times": {"this_calculation": ["The learned potential PET-OMat, finite-difference Hessian to precondition DFT's relaxation, 5 runs (12 atoms): 8 to 16 s each on 4 vCPUs (AMD EPYC), summing to 66 s.", "VASP, SCAN relaxation in a fixed cell for the elastic constants, 5 runs (12 atoms, 144 k-points): from 2.4 min (2 steps) to 11 min (4 steps) on 16 vCPUs (AMD EPYC), summing to 36 min.", "Together these used 9.7 vCPU-hours."]}}